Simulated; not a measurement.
{"formula": "AgFeSe2", "space_group": "I-42d", "property": "an insulator's band gap by Slater's half-occupation idea, a semilocal stand-in for GW", "method": {"name": "the DFT-1/2 method, starting from the crystal as relaxed in r²SCAN", "program": "VASP 6.6.1; Quantum ESPRESSO 7.5 for the free atoms' tabulated potentials", "run_in": "PBEsol-1/2", "in_general": "Ferreira, Marques and Teles's method (2008) adds to PBEsol the change in an atom's potential on losing half an electron, cut off to give the widest gap. It is self-consistent, without spin–orbit coupling. Against Tran and Blaha's measured gaps (2017), ours average 0.3 eV too wide for 32 semiconductors (at worst 1.0), and too narrow for five wide-gap oxides (0.5), seven wide-gap halides (1.0), and copper(I) oxide and halides (0.9). Quantum ESPRESSO's atomic code gives that change in the potential, and VASP the levels. Our own scripts trim the change, add it to the PAW data, choose the shells and radii, and find the band edges.", "caveats": ["The method is poor for magnets. In our tests the gaps of Fe₂O₃, MnO and NiO lay 0.6, 1.6 and 3.3 eV under the measured ones, Cr₂O₃'s wasn't widened, and CoO's and EuO's stayed closed. Both spins have the same correction here, but Doumont, Tran and Blaha (2019) did little better on the first five with one that depends on the spin. It can also err the other way: ferromagnetic GdN got a least direct gap of 1.9 eV, for a measured optical gap of 0.9 (Trodahl et al., 2007).", "Its base functional and its rule for d shells were kept here partly because the alternatives overshot measured gaps further, and this crystal may have been among those compared."]}, "notes": ["The method is poor for magnets. In our tests the gaps of Fe₂O₃, MnO and NiO lay 0.6, 1.6 and 3.3 eV under the measured ones, Cr₂O₃'s wasn't widened, and CoO's and EuO's stayed closed. Both spins have the same correction here, but Doumont, Tran and Blaha (2019) did little better on the first five with one that depends on the spin. It can also err the other way: ferromagnetic GdN got a least direct gap of 1.9 eV, for a measured optical gap of 0.9 (Trodahl et al., 2007)."], "caution": "Some of these results are doubtful; see the notes after them.", "values": {"band_gap_in_PBEsol-1/2_in_eV": 0.65, "excess_of_the_least_direct_gap_over_the_band_gap_in_PBEsol-1/2_in_eV": 0.3}, "structure": {"cell": {"a": 5.924, "c": 10.952}, "sites": [["Ag", "4a", 0, 0, 0], ["Fe", "4b", 0, 0, 0.5], ["Se", "8d", 0.2891, 0.25, 0.125]], "relaxed_in": "r²SCAN", "starting_structure": "a calculated one from the Alexandria database"}, "notes_on_the_results": {"notes": ["Band gap in PBEsol-1/2, by VASP, on the structure and in the magnetic order that r²SCAN gave: 0.65 eV, indirect, from the zone-boundary point k = (0.5, 0.5, 0) to the zone-boundary point k = (0, 0, 1). The least direct gap is 0.94 eV, at the zone-boundary point k = (0, 0, 1). It began from free atoms with the ground state's moments, so a shell that has a choice of orbitals may have filled others than the ground state's. Here k is in the reciprocal axes of the conventional cell.", "In plain PBEsol, the valence top's projection on the atoms' orbitals is 58% Se p, 19% Fe d and 19% Ag d. Ag 4d held at least a quarter of the top at a later stage, once another shell had been corrected. Half an electron was taken from each of Se 4p and Ag 4d.", "The radii were scanned on a coarser k-mesh, where plain PBEsol gives no gap. Each shell was scanned with the other kept shells corrected. With Se 4p's potential cut off at 1.57, 1.84 and 2.15 Å, the gap is 0.58, 0.65 and 0.56 eV, against 0.11 without it, so 1.82 Å was taken, at the peak of a curve through those. With Ag 4d's potential cut off at 1.18, 1.38 and 1.62 Å, the gap is 0.64, 0.65 and 0.64 eV, against 0.45 without it, so 1.39 Å was taken, at the peak of a curve through those.", "With the correction, the projection is 61% Se p, 19% Fe d and 17% Ag d at the valence top, and 96% Fe d at the conduction bottom.", "Band gap in r²SCAN itself, by our DFT code in the ground state: 0.68 eV, indirect, from the zone-boundary point k = (0.5, 0.5, 0) to the zone-boundary point k = (0, 0, 1).", "Moments within atomic spheres in PBEsol-1/2: Fe 3.48 μB (r²SCAN has 3.45)."], "on_the_method": {"caveats": ["The least direct gap is 0.94 eV, at the zone-boundary point k = (0, 0, 1). It began from free atoms with the ground state's moments, so a shell that has a choice of orbitals may have filled others than the ground state's."]}}, "run_times": {"this_calculation": ["VASP, PBEsol-1/2 ground state and band-edge search, with the coarser runs that choose the correction (8 atoms, 5×5×5 k-mesh, spin-polarised): 12 min on 16 vCPUs (Intel Xeon)."]}}